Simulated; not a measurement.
{"formula": "Fr2LiLaBr6", "space_group": "Fm-3m", "property": "band gap", "method": {"name": "HSE06, without phonons or spin–orbit coupling, but for the values that name the coupling", "program": "dft"}, "notes": ["The change that spin–orbit coupling makes to the gap is from HSE06 made self-consistent with it.", "The remaining notes are on the crystal's structure and ground state.", "Nearly all the compounds of Fr from which the hull is built are copies of like elements' compounds, so a missing competing phase is likelier than usual."], "values": {"band_gap_eV": 5.34, "gap_type": "direct", "valence_top_at": "Γ", "conduction_bottom_at": "Γ", "least_direct_gap_eV": 5.34, "band_gap_with_spin_orbit_eV": 5.21, "least_direct_gap_with_spin_orbit_eV": 5.21}, "structure": {"cell": {"a": 11.242}, "sites": [["Fr", "8c", 0.25, 0.25, 0.25], ["Li", "4a", 0, 0, 0], ["La", "4b", 0.5, 0.5, 0.5], ["Br", "24e", 0.2412, 0, 0]], "relaxed_in": "r²SCAN+rVV10", "starting_structure": "a guess, made by putting other elements into another crystal's structure, with its cell estimated from like compounds, by learned potentials and a fit to DFT's volumes"}, "ground_state": {"method": "r²SCAN+rVV10", "program": "dft", "energy_above_hull_meV_per_atom": 0, "band_gap_eV": 4.43, "band_gap_with_spin_orbit_eV": 4.28, "magnetic_order": "none"}, "notes_on_the_results": {"on_the_method": {"known_error": "In our tests on ten ionic halides to which it gave 4 to 6 eV, HSE06 was 1.1 to 2.6 eV narrower than the measured band gap."}}, "run_times": {"this_property": ["HSE06 single point with band energies (10 atoms, 16 k-points, bands at 2 k-points): 13 s on 16 vCPUs (Intel Xeon).", "HSE06 single point (10 atoms, 16 k-points): 12 s on 16 vCPUs (Intel Xeon).", "HSE06+SOC single point (10 atoms, 16 k-points): 1.7 min on 32 vCPUs (Intel Xeon).", "Together these used 60 vCPU-minutes."]}}